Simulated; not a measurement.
{"material": "amorphous SiO₂/largely crystalline HfO₂ with an oxide layer of 50% B and 50% Dy", "family": "dipole layers between amorphous silica and largely crystalline hafnia", "design": {"dopant": "B", "codopant": "Dy", "share": 50}, "added_cations_1e14_per_cm2": {"B": 3.63, "Dy": 3.63}, "method": "Learned potentials made this structure. NEP89 quenched the two films, and PET-MAD relaxed them, and then, with every mass set to 25 u, melted the middle of the stack at 5000 K, held it at 3200 K for 4.5 ps, cooled it to 1400 K in 9 ps and then to 100 K, and relaxed it. r²SCAN in our DFT code at 500 eV (PAW, Γ point, dipole correction) then relaxed it for up to 12 steps, towards 0.12 eV/Å. Atoms tagged 0 stayed where the potentials put them, and those tagged 2 moved as one body. The undoped stacks' and crystalline oxides' values were calculated beforehand in our DFT code, with the same PAW files. A threshold shift is the vacuum step of a blank, which is the same stack with a layer of HfO₂, less this stack's. The learned potential is poor for open 4f shells, so it melted Y in place of Dy, and only the DFT relaxation tells the two apart. There Dy is trivalent, with its 4f electrons held in the core, so their levels are left out of the gap.", "check_against_measurements": "This method missed its check: for six elements, differences between mean shifts were 0.32 V off, where 0.25 was allowed and predicting no change gives 0.44. That supports a large change's direction, and not its size. The other quantities are unchecked. No measured shift was compared for B. Measured with Dy alone, in other stacks: about −0.25 V from a 1 nm cap, of which an unknown share reached the interface (Van Elshocht et al., Journal of Vacuum Science and Technology B 27, 209, 2009).", "limits": "There is no silicon channel, gate metal or fixed charge, and the layer was put at the interface by hand. The potentials have no explicit long-range electrostatics. PET-MAD's energies favour large dipoles more than r²SCAN's do, so it probably exaggerates differences between layers. The slab's free faces can set its gap. The melt's height is fixed by an assumed volume for each oxide, which the added thickness mostly repeats.", "note": "This is one small glass. Its step scatters from glass to glass by 0.6 to 1.2 V, depending on the layer, so only the mean of many is a prediction. A state's shares are as our DFT code divides it among the atoms, and another division would give other shares.", "caution": "Some of these results are doubtful; see the notes after them.", "zero_of_the_shifts": "The blank only adds HfO₂ to HfO₂, which should shift nothing, yet its vacuum step lies 0.26 ± 0.05 V from that of the stack with no layer, for an unknown cause. So the zero of these shifts is unsure by about that much, and those from the blank were mostly more negative than the measured ones.", "threshold_shift_of_all_cells_V": {"mean": -0.361, "standard_error": 0.077, "cells": 128, "mean_from_the_stack_with_no_layer": -0.097}, "r2SCAN": {"vacuum_step_hafnia_less_silica_eV": -1.218, "slab_gap_eV": 4.286, "highest_filled_state_shares": {"O": 0.96, "Si": 0.01, "Hf": 0.01, "B": 0.01, "Dy": 0.01}, "lowest_empty_state_shares": {"O": 0.39, "Si": 0.0, "Hf": 0.61, "B": 0.0, "Dy": 0.0}, "threshold_shift_V": -0.688, "largest_force_left_eV_per_angstrom": 0.073, "dopants": {"B": {"effective_coordination_number": 2.95, "oxygen_bond_angstrom": 1.37, "share_of_its_oxygens_on_Si": 0.45, "share_of_its_oxygens_on_Hf": 0.18}, "Dy": {"effective_coordination_number": 5.16, "oxygen_bond_angstrom": 2.258, "share_of_its_oxygens_on_Si": 0.53, "share_of_its_oxygens_on_Hf": 0.41}}, "Si_O_Si_bridges": 40, "oxygens_on_one_Si": 16, "O_O_bonds": 0}, "structure_from_the_learned_potentials": {"cell_angstrom": [10.5, 10.5, 29.0], "elements": "O O O O O Si O Si O O O O Si O Si O Si O Si O O O O Si O Si Si Si O Si O O O Si O Si Si O Si Si O O Si O O Si O Si O O O O O O O Si Si O O O O Si O O O O O O Si O O Si O Hf O O O O Hf Hf O O Hf O O Hf O O Hf O Hf O O O O O Hf O Hf O O O O O O O Hf O O O Hf Hf Hf O O Hf O Hf Hf O O O Hf Hf Hf O O O O O O Hf Hf Hf O O Hf O O O O O O Hf O O B O O O O B Dy O O O O B B Dy O Dy Dy O", "tags": "00010111010101100110000000010110111000000010110111001100010111111011110112222121121122112121222212112222122121122112121222111122211211121111121211111111111111111111", "positions_angstrom": [[1.98, 3.914, 8.021], [7.871, 2.614, 8.139], [5.545, 5.747, 6.643], [5.64, 8.134, 10.549], [4.013, 0.08, 6.063], [2.335, 9.442, 12.408], [3.455, 5.62, 10.459], [0.238, 4.77, 11.844], [9.98, 6.447, 5.262], [9.692, 9.609, 14.799], [4.756, 4.007, 8.411], [8.246, 3.114, 10.758], [0.583, 4.335, 8.751], [6.445, 0.058, 10.432], [4.866, 10.498, 14.204], [0.914, 9.46, 9.001], [7.845, 2.907, 6.524], [1.619, 5.404, 12.446], [2.252, 10.252, 9.644], [8.814, 4.104, 6.003], [8.344, 1.584, 5.689], [6.611, 7.559, 8.32], [1.002, 4.284, 5.608], [5.262, 9.753, 6.679], [1.362, 9.98, 6.487], [8.335, 0.04, 6.211], [10.143, 5.045, 6.102], [0.135, 2.074, 15.536], [5.351, 8.254, 6.056], [6.575, 7.009, 9.825], [1.143, 9.433, 13.553], [2.798, 0.661, 8.315], [9.398, 5.486, 12.463], [8.026, 0.119, 10.889], [3.644, 10.03, 13.192], [9.176, 7.733, 5.9], [5.084, 4.227, 6.841], [10.095, 8.07, 7.197], [2.203, 3.553, 6.433], [0.196, 9.522, 7.552], [6.27, 3.27, 6.273], [4.989, 9.603, 8.266], [8.8, 2.642, 12.247], [9.394, 0.018, 7.466], [8.892, 0.838, 9.753], [4.709, 4.585, 9.999], [2.123, 1.965, 6.128], [2.966, 6.258, 11.93], [8.597, 9.179, 11.264], [6.043, 5.534, 9.971], [6.756, 10.362, 6.55], [8.835, 9.25, 5.282], [4.436, 0.33, 15.74], [8.496, 0.966, 12.227], [10.26, 2.956, 8.924], [2.582, 0.539, 6.716], [6.294, 7.138, 6.773], [3.716, 9.806, 10.287], [7.734, 7.048, 6.092], [8.17, 7.46, 12.823], [7.101, 5.496, 13.443], [0.106, 4.858, 16.236], [9.668, 6.164, 16.07], [4.206, 6.132, 12.961], [1.682, 10.408, 11.204], [10.331, 5.324, 7.704], [4.908, 3.517, 11.168], [0.495, 4.982, 10.236], [8.827, 2.414, 9.392], [7.895, 2.91, 13.531], [3.7, 4.014, 6.025], [5.251, 9.568, 9.86], [8.9, 9.925, 19.152], [1.791, 7.358, 22.211], [5.288, 0.674, 23.738], [0.04, 0.988, 21.912], [5.287, 3.482, 23.676], [6.826, 2.371, 18.017], [8.791, 2.107, 22.206], [5.3, 0.846, 17.514], [9.278, 1.474, 16.204], [1.788, 0.675, 23.734], [3.81, 3.557, 19.576], [5.275, 7.754, 19.996], [5.292, 8.735, 23.685], [5.291, 7.359, 22.215], [4.399, 3.726, 14.955], [1.795, 7.624, 20.094], [3.541, 10.023, 23.31], [10.266, 3.624, 15.226], [0.042, 10.025, 23.308], [1.568, 2.114, 16.356], [3.54, 0.989, 21.918], [8.791, 5.922, 23.736], [5.286, 5.921, 23.738], [7.044, 8.767, 21.733], [1.869, 0.899, 18.25], [0.04, 6.241, 21.916], [8.395, 1.056, 18.038], [5.331, 4.962, 19.907], [1.789, 5.921, 23.732], [3.54, 6.242, 21.916], [1.787, 3.482, 23.671], [7.04, 6.242, 21.923], [1.861, 2.735, 19.856], [3.534, 3.511, 21.721], [0.038, 4.771, 23.301], [3.706, 10.321, 18.364], [0.04, 8.762, 21.73], [8.809, 4.796, 19.814], [10.326, 3.35, 19.56], [3.536, 4.772, 23.302], [5.289, 2.107, 22.209], [8.599, 2.267, 20.009], [6.01, 9.304, 14.171], [7.042, 10.025, 23.314], [5.287, 2.375, 20.098], [1.789, 2.106, 22.202], [7.188, 8.811, 19.627], [1.793, 8.733, 23.68], [8.789, 3.483, 23.675], [0.035, 3.513, 21.718], [5.397, 6.288, 18.31], [8.816, 6.198, 18.325], [0.161, 8.858, 19.487], [10.425, 1.68, 18.478], [7.038, 3.516, 21.723], [7.04, 0.992, 21.925], [8.792, 8.734, 23.688], [3.849, 4.81, 17.912], [10.298, 4.477, 17.834], [7.038, 4.772, 23.307], [6.995, 3.702, 19.564], [3.367, 8.797, 19.628], [8.858, 7.516, 20.088], [8.795, 0.676, 23.736], [3.124, 3.723, 16.346], [10.399, 7.467, 18.069], [7.039, 5.063, 17.972], [7.146, 7.519, 18.096], [3.678, 7.573, 17.996], [3.549, 8.765, 21.728], [1.724, 10.215, 19.93], [8.791, 7.361, 22.216], [8.045, 7.037, 10.499], [5.728, 1.285, 13.683], [3.676, 7.479, 16.588], [1.692, 5.101, 16.065], [4.883, 6.855, 16.193], [6.304, 10.413, 19.006], [3.672, 2.29, 17.851], [8.293, 7.899, 11.532], [0.552, 8.131, 16.073], [0.901, 9.775, 17.557], [2.518, 7.871, 11.925], [2.69, 7.886, 15.808], [10.359, 3.193, 12.194], [0.202, 10.244, 14.147], [8.231, 6.038, 12.929], [7.804, 0.564, 14.572], [0.331, 1.133, 14.195], [5.67, 7.134, 14.122], [5.691, 3.502, 13.199], [7.084, 0.275, 16.59]]}, "structure_after_r2SCAN": {"cell_angstrom": [10.5, 10.5, 29.0], "elements": "O O O O O Si O Si O O O O Si O Si O Si O Si O O O O Si O Si Si Si O Si O O O Si O Si Si O Si Si O O Si O O Si O Si O O O O O O O Si Si O O O O Si O O O O O O Si O O Si O Hf O O O O Hf Hf O O Hf O O Hf O O Hf O Hf O O O O O Hf O Hf O O O O O O O Hf O O O Hf Hf Hf O O Hf O Hf Hf O O O Hf Hf Hf O O O O O O Hf Hf Hf O O Hf O O O O O O Hf O O B O O O O B Dy O O O O B B Dy O Dy Dy O", "tags": "00010111010101100110000000010110111000000010110111001100010111111011110112222121121122112121222212112222122121122112121222111122211211121111121211111111111111111111", "positions_angstrom": [[1.98, 3.914, 8.021], [7.871, 2.614, 8.139], [5.545, 5.747, 6.643], [5.658, 8.125, 10.561], [4.013, 0.08, 6.063], [2.319, 9.441, 12.294], [3.399, 5.655, 10.323], [0.278, 4.777, 11.798], [9.98, 6.447, 5.262], [9.613, 9.673, 14.528], [4.756, 4.007, 8.411], [8.221, 3.124, 10.711], [0.583, 4.335, 8.751], [6.441, 0.047, 10.401], [4.859, 10.561, 13.978], [0.914, 9.46, 9.001], [7.845, 2.907, 6.524], [1.669, 5.385, 12.386], [2.25, 10.255, 9.618], [8.814, 4.104, 6.003], [8.344, 1.584, 5.689], [6.611, 7.559, 8.32], [1.002, 4.284, 5.608], [5.262, 9.753, 6.679], [1.362, 9.98, 6.487], [8.335, 0.04, 6.211], [10.143, 5.045, 6.102], [0.077, 2.178, 15.164], [5.351, 8.254, 6.056], [6.569, 6.989, 9.815], [1.115, 9.439, 13.429], [2.798, 0.661, 8.315], [9.476, 5.526, 12.431], [8.032, 0.106, 10.81], [3.641, 10.023, 13.022], [9.176, 7.733, 5.9], [5.084, 4.227, 6.841], [10.095, 8.07, 7.197], [2.203, 3.553, 6.433], [0.196, 9.522, 7.552], [6.27, 3.27, 6.273], [4.989, 9.603, 8.266], [8.83, 2.639, 12.166], [9.394, 0.018, 7.466], [8.891, 0.835, 9.685], [4.654, 4.602, 9.958], [2.123, 1.965, 6.128], [2.954, 6.285, 11.805], [8.613, 9.165, 11.154], [6.008, 5.531, 9.989], [6.756, 10.362, 6.55], [8.835, 9.25, 5.282], [4.408, 0.405, 15.493], [8.539, 0.965, 12.114], [10.26, 2.956, 8.924], [2.582, 0.539, 6.716], [6.294, 7.138, 6.773], [3.692, 9.742, 10.256], [7.734, 7.048, 6.092], [8.21, 7.478, 12.765], [7.128, 5.487, 13.261], [0.029, 4.981, 15.782], [9.556, 6.262, 15.616], [4.251, 6.192, 12.749], [1.677, 10.473, 11.149], [10.331, 5.324, 7.704], [4.788, 3.504, 11.092], [0.503, 5.028, 10.199], [8.83, 2.412, 9.372], [7.922, 2.886, 13.443], [3.7, 4.014, 6.025], [5.243, 9.551, 9.855], [8.89, 10.023, 18.702], [1.75, 7.492, 21.741], [5.247, 0.809, 23.269], [-0.001, 1.122, 21.442], [5.246, 3.616, 23.206], [6.803, 2.557, 17.567], [8.75, 2.242, 21.736], [5.29, 1.042, 17.227], [9.24, 1.584, 15.859], [1.747, 0.809, 23.264], [3.753, 3.717, 19.133], [5.24, 7.888, 19.533], [5.251, 8.869, 23.215], [5.251, 7.493, 21.745], [4.379, 3.799, 14.674], [1.762, 7.723, 19.628], [3.5, 10.158, 22.84], [10.218, 3.718, 14.804], [0.001, 10.16, 22.838], [1.508, 2.255, 15.966], [3.499, 1.124, 21.448], [8.75, 6.057, 23.266], [5.245, 6.056, 23.268], [7.004, 8.901, 21.263], [1.848, 1.01, 17.816], [-0.001, 6.376, 21.446], [8.368, 1.192, 17.689], [5.294, 5.107, 19.453], [1.748, 6.056, 23.262], [3.499, 6.376, 21.446], [1.746, 3.616, 23.201], [6.999, 6.377, 21.453], [1.819, 2.883, 19.429], [3.493, 3.646, 21.251], [-0.003, 4.905, 22.831], [3.716, 10.535, 18.09], [-0.001, 8.896, 21.26], [8.774, 4.938, 19.337], [10.303, 3.484, 19.104], [3.495, 4.906, 22.832], [5.248, 2.242, 21.739], [8.554, 2.417, 19.551], [6.039, 9.401, 13.926], [7.001, 10.159, 22.844], [5.233, 2.514, 19.614], [1.748, 2.241, 21.733], [7.162, 8.945, 19.169], [1.753, 8.867, 23.21], [8.748, 3.618, 23.205], [-0.006, 3.647, 21.248], [5.358, 6.442, 17.87], [8.764, 6.336, 17.844], [0.134, 8.953, 19.019], [10.414, 1.777, 18.098], [6.997, 3.65, 21.253], [7.0, 1.127, 21.455], [8.751, 8.868, 23.218], [3.737, 5.002, 17.501], [10.262, 4.583, 17.372], [6.998, 4.907, 22.837], [6.957, 3.869, 19.103], [3.326, 8.922, 19.178], [8.819, 7.638, 19.617], [8.754, 0.81, 23.266], [3.028, 3.887, 15.961], [10.386, 7.559, 17.608], [6.983, 5.221, 17.509], [7.106, 7.678, 17.622], [3.661, 7.78, 17.51], [3.508, 8.9, 21.259], [1.653, 10.319, 19.483], [8.751, 7.495, 21.746], [8.05, 7.002, 10.463], [5.69, 1.346, 13.423], [3.69, 7.604, 16.114], [1.599, 5.288, 15.6], [4.895, 6.937, 15.785], [6.334, 10.623, 18.706], [3.599, 2.462, 17.428], [8.321, 7.895, 11.463], [0.6, 8.174, 15.624], [0.955, 9.857, 17.085], [2.445, 7.874, 11.791], [2.739, 7.967, 15.281], [10.379, 3.197, 12.068], [0.135, 10.295, 13.901], [8.284, 6.045, 12.852], [7.759, 0.583, 14.329], [0.289, 1.174, 13.874], [5.759, 7.223, 13.796], [5.73, 3.536, 13.026], [7.037, 0.367, 16.322]]}, "notes_on_the_results": {"known_limit": "Where our DFT code holds a lanthanide's 4f shell in the core, it uses pslibrary's PAW files with an added f projector. That projector was set by agreement with VASP, so a repeat in VASP isn't wholly independent. "}, "run_times": ["melt and quench of 2 cells with the learned potential PET-MAD, 64 runs (164 atoms): 2,063 to 5,415 s each on 4 vCPUs (AMD EPYC, Intel Xeon).", "r²SCAN relaxation in our DFT code, 128 runs (164 atoms): 121 to 945 s each on 16 vCPUs (AMD EPYC, Intel Xeon).", "HSE06 single point in our DFT code, 4 runs (164 atoms): 488 to 1,310 s each on 16 vCPUs (AMD EPYC, Intel Xeon)."]}